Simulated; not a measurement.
{"what": "The passage of one Mo atom through monolayer 1H-MoS₂ with a 21.8° tilt boundary of pentagons and heptagons, with Mo–Mo bonds.", "series": ["Metals through monolayer 1H-MoS₂ with a 21.8° tilt boundary of pentagons and heptagons, with Mo–Mo bonds (the metal changes)", "Mo through openings in monolayer 1H-MoS₂ (the opening changes)"], "method": "Plane-wave PAW DFT in our DFT code, with a smooth cutoff about 450 eV, Gaussian smearing of 0.01 eV, a dipole correction and a search for lower electronic states at each minimum and top. Structures, and every value that names no other method, are from r²SCAN+rVV10 on Γ alone, at its own lattice constant. The values of HSE06+rVV10, rev-vdW-DF2, RPBE are single points at those structures, and not their own minima or saddles. HSE06's rVV10 has our DFT code's own fitted damping. RPBE has no dispersion. Each value under energies includes the change that r²SCAN+rVV10 gave on a Γ-centred 3×3 k-mesh. The periodic cell is neutral, with one guest, and the sheet free-standing, with no substrate, metal film or field. Energies are static, with no zero-point or thermal terms, and with collinear spin and no spin–orbit coupling.", "search": "The learned potential PET-MAD-S 1.6 proposed the structures: it dropped the atom on up to ten spots of each face (or of one, where they're alike) and put it at 16 random places in the sheet, all within 2.6 Å of the defect's middle, and relaxed 11 ways through, of which 1 had its minima relaxed in DFT. The minima and tops given here were then relaxed in r²SCAN+rVV10, with every atom free and the cell fixed, the tops by a climbing elastic band. The atom was also dropped into the widest channel in r²SCAN+rVV10 itself. The path is the lowest over all those hops, which may be joined through copies by symmetry. Hops that looked far lower than the highest weren't climbed. No path was tried on which the atom stays behind in place of one of the sheet's, so a lower route may exist. The landings and the path were chosen on the coarser k-mesh. In choosing the deepest minimum, one more within 0.15 eV of the lowest was also compared on the finer one.", "lab_check": "The barriers are unchecked, as we found no measured one for a metal's passage through a known opening. Against related measurements, mostly on supported sheets or bulk crystals, r²SCAN+rVV10 missed two of our marks. Taking a top under the free atom's energy plus 0.3 eV as passable, it gave 4 of 5 reported outcomes (3 of them inferred with DFT's help), but not the only one that was blocked, Au at bilayer silica. For K on graphene it gave a binding 46% (0.46 eV) stronger, and a height just over 7% lower, than those on graphite, against marks of 25% and 7%. It met our marks on 6 bond lengths in graphene's holes (1.2% off on average; 4 are EXAFS fits of N-doped carbon powders) and on adatoms' sites and magnetism (5 of 6 right, but not Co's site).", "known_errors": "The search can miss a lower path or minimum. A second one, with other random starts and twice the effort, moved 5 of 58 random cases' barriers by over 0.1 eV: one down by 0.4 eV (53%), and four up by 8 to 14%. Another learned potential led DFT to a barrier over 0.1 eV lower in 2 of 27 (by 4 to 5%), and to such a deeper minimum in 1 of 28 (by 7% of its binding). Cells about twice as large moved 10 barriers by 0.05 eV on average (1.5% of their mean, but 45% of the smallest), and their binding energies by up to 7%, though the cases that depend most on the k-mesh weren't among them. In 4 cases VASP, on the same structures, differed by up to 0.02 eV in the barrier (at most 8%) and up to 0.13 eV in the binding energy (29% of that one).", "definitions": "A minimum counts if the guest has pulled none of the sheet's atoms from its place and lies within 3.4 Å of the defect's axis, or else only where no other was found. A landing is the lowest such one that an atom dropped from that side relaxed into, which can lie within the sheet, or at which the proposed paths stopped at over 2.1 Å from the middle on that side, if the way from there has the same top. A barrier is the path's top over that landing, so it leaves out the energy to get away again afterwards. The binding energy is the free atom's and the empty sheet's, less that of the deepest minimum that counts, which needn't lie on the path. A height is over the sheet's middle plane, as that lies about the atom. The solid metal is bcc Mo.", "empty_sheet": {"cell": "Mo40S80", "unstrained_lattice_constant_A": 3.172, "faces_are_alike": true, "widest_straight_channel_radius_to_the_nuclei_A": 2.07, "cell_moment_muB": {"r²SCAN+rVV10": 0.0, "HSE06+rVV10": 0.0, "rev-vdW-DF2": 0.0, "RPBE": 0.0}, "highest_filled_and_lowest_empty_level_from_the_upper_vacuum_eV": {"r²SCAN+rVV10": [-5.43, -5.31], "HSE06+rVV10": [-5.77, -5.17]}, "about": "The cell holds two opposed boundaries, 10.5 Å apart, and its sides were relaxed before the guest came. The second has the other element's like bonds, and the levels can be its."}, "free_atom_moment_muB": {"r²SCAN+rVV10": 6.0, "HSE06+rVV10": 6.0, "rev-vdW-DF2": 6.0, "RPBE": 6.0}, "outcome": "In r²SCAN+rVV10 the opening holds the atom 3.6 eV more tightly than the perfect sheet does, so getting away costs more than passing.", "energies": {"barrier_from_above_eV": {"r²SCAN+rVV10": 0.62, "HSE06+rVV10": 0.49, "rev-vdW-DF2": 0.53, "RPBE": 0.67}, "binding_energy_eV": {"r²SCAN+rVV10": 4.8, "HSE06+rVV10": 5.14, "rev-vdW-DF2": 5.47, "RPBE": 4.26}, "top_over_the_free_atom_eV": {"r²SCAN+rVV10": -4.18, "HSE06+rVV10": -4.65, "rev-vdW-DF2": -4.95, "RPBE": -3.59}, "deepest_minimum_over_the_solid_metal_eV": {"r²SCAN+rVV10": 1.19}, "top_over_the_solid_metal_eV": {"r²SCAN+rVV10": 1.82}, "deepest_minimum_over_an_adatom_on_the_perfect_sheet_eV": {"r²SCAN+rVV10": -3.62, "HSE06+rVV10": -3.93, "rev-vdW-DF2": -3.76, "RPBE": -3.44}, "top_over_an_adatom_on_the_perfect_sheet_eV": {"r²SCAN+rVV10": -3.0, "HSE06+rVV10": -3.44, "rev-vdW-DF2": -3.24, "RPBE": -2.77}}, "agreement": {"barrier_from_above": "The 4 functionals span 0.18 eV (29% of r²SCAN+rVV10's value), and agree on the sign.", "binding_energy": "The 4 functionals span 1.21 eV (25% of r²SCAN+rVV10's value), and agree on the sign.", "top_over_the_free_atom": "The 4 functionals span 1.36 eV (33% of r²SCAN+rVV10's value), and agree on the sign."}, "rates": {"about": "log₁₀ of the passages a second of an atom at the upper landing, by Arrhenius's law with an assumed, and not calculated, attempt frequency of 10¹³ per second. It leaves out getting away on the far side, and the atom's leaving by easier ways.", "at_100_C": {"r²SCAN+rVV10": 4.6, "HSE06+rVV10": 6.4, "rev-vdW-DF2": 5.8, "RPBE": 4.0, "spread_in_decades": 2.4}, "at_400_C": {"r²SCAN+rVV10": 8.4, "HSE06+rVV10": 9.3, "rev-vdW-DF2": 9.0, "RPBE": 8.0, "spread_in_decades": 1.3}}, "landing_from_above": {"height_A": 1.51, "nearest_neighbours_A": {"S": [2.36, 2.46, 2.46], "Mo": [2.44, 2.44, 2.99, 2.99]}, "guest_hirshfeld_moment_muB": 0.62, "guest_bader_charge_e": 0.68, "largest_move_of_a_sheet_atom_A": 0.26, "cell_moment_muB": {"r²SCAN+rVV10": 0.0, "HSE06+rVV10": 0.0, "rev-vdW-DF2": 0.0, "RPBE": 0.0}, "highest_filled_and_lowest_empty_level_from_the_upper_vacuum_eV": {"r²SCAN+rVV10": [-5.37, -5.13], "HSE06+rVV10": [-5.72, -5.0]}}, "top_of_the_path": {"height_A": 0.33, "nearest_neighbours_A": {"S": [2.46, 2.47, 2.47, 2.51], "Mo": [2.5, 2.5, 2.59, 2.59]}, "guest_hirshfeld_moment_muB": 0.01, "guest_bader_charge_e": 0.96, "largest_move_of_a_sheet_atom_A": 0.37, "cell_moment_muB": {"r²SCAN+rVV10": 2.0, "HSE06+rVV10": 0.0, "rev-vdW-DF2": 0.0, "RPBE": 1.0}, "about_the_moments": "On the finer k-mesh r²SCAN+rVV10 gives the cell 0.0 μB, so these moments, and the splitting of any levels, come partly from the coarser one.", "highest_filled_and_lowest_empty_level_from_the_upper_vacuum_eV": {"r²SCAN+rVV10": [-5.54, -5.5], "HSE06+rVV10": [-5.85, -5.4]}, "energy_of_bending_the_sheet_alone_eV": 2.51}, "path": {"about": "From above to below, in r²SCAN+rVV10, without the finer mesh. Energies count from the landing from above, and the images' include the smearing's entropy.", "steps": [{"minimum_eV": 0.0, "height_A": 1.51, "nearest_neighbours_A": {"S": [2.36, 2.46, 2.46], "Mo": [2.44, 2.44, 2.99, 2.99]}}, {"hop": "climbed", "top_eV": 0.63, "images_height_A": [1.51, 0.95, 0.33, 0.02, -0.0], "images_eV": [0.0, 0.52, 0.63, 0.18, 0.13], "images_cell_moment_muB": [0.0, 0.0, 0.0, 0.0, 4.0]}, {"minimum_eV": 0.13, "height_A": -0.0, "nearest_neighbours_A": {"S": [2.47, 2.47, 2.57, 2.57, 2.57, 2.57], "Mo": [2.54, 2.54, 2.6, 2.6]}}, {"hop": "a copy of another by symmetry", "top_eV": 0.63, "images_height_A": [0.0, -0.02, -0.33, -0.95, -1.51], "images_eV": [0.13, 0.18, 0.63, 0.52, 0.0], "images_cell_moment_muB": [4.0, 0.0, 0.0, 0.0, 0.0]}, {"minimum_eV": 0.0, "height_A": -1.51, "nearest_neighbours_A": {"S": [2.36, 2.46, 2.46], "Mo": [2.44, 2.44, 2.99, 2.99]}}], "crosses_this_far_from_the_axis_A": 0.0}, "structures": {"about": "Cartesian positions in Å, from r²SCAN+rVV10, of the guest and of 24 of the sheet's atoms about its way.", "cell": [[16.932, 0.0, 0.0], [0.0, 20.971, 0.0], [0.0, 0.0, 17.0]], "empty": ["Mo 1.95 1.17 0.00", "S 0.56 2.29 1.57", "S 0.56 2.29 -1.57", "S -2.35 -3.32 1.53", "S -2.35 -3.32 -1.53", "S -4.81 -1.44 1.61", "S -4.81 -1.44 -1.61", "Mo -1.20 -1.83 0.00", "Mo -1.20 1.83 0.00", "S -2.35 3.32 1.53", "S -2.35 3.32 -1.53", "Mo -3.78 0.00 0.00", "S -1.87 0.00 1.51", "S -1.87 0.00 -1.51", "Mo 1.17 4.10 0.00", "S 3.65 1.44 1.61", "S 3.65 1.44 -1.61", "Mo 1.17 -4.10 0.00", "Mo 1.95 -1.17 0.00", "S 0.56 -2.29 1.58", "S 0.56 -2.29 -1.57", "S 3.65 -1.44 1.61", "S 3.65 -1.44 -1.61", "Mo 4.69 0.00 0.00"], "landing_from_above": ["Mo 0.47 0.00 1.60", "Mo 1.86 1.29 0.07", "S 0.49 2.45 1.77", "S 0.51 2.38 -1.51", "S -2.42 -3.43 1.61", "S -2.36 -3.35 -1.50", "S -4.83 -1.45 1.63", "S -4.78 -1.43 -1.58", "Mo -1.24 -1.97 0.13", "Mo -1.24 1.97 0.13", "S -2.42 3.43 1.61", "S -2.36 3.35 -1.50", "Mo -3.78 0.00 0.05", "S -1.89 0.00 1.61", "S -1.77 0.00 -1.34", "Mo 1.19 4.14 0.04", "S 3.63 1.49 1.63", "S 3.60 1.43 -1.58", "Mo 1.19 -4.14 0.04", "Mo 1.86 -1.29 0.07", "S 0.49 -2.45 1.77", "S 0.51 -2.38 -1.51", "S 3.63 -1.49 1.63", "S 3.60 -1.43 -1.58", "Mo 4.63 0.00 0.03"], "top_of_the_path": ["Mo 0.04 0.00 0.40", "Mo 2.17 1.24 -0.02", "S 0.50 2.09 1.63", "S 0.48 2.27 -1.43", "S -2.49 -3.48 1.65", "S -2.45 -3.45 -1.58", "S -4.89 -1.46 1.59", "S -4.80 -1.46 -1.63", "Mo -1.47 -2.08 0.07", "Mo -1.46 2.08 0.07", "S -2.49 3.48 1.64", "S -2.45 3.45 -1.58", "Mo -3.85 0.00 0.02", "S -2.07 0.00 1.66", "S -1.77 0.00 -1.33", "Mo 1.16 4.05 0.03", "S 3.81 1.45 1.60", "S 3.75 1.45 -1.72", "Mo 1.16 -4.05 0.03", "Mo 2.17 -1.24 -0.02", "S 0.50 -2.09 1.63", "S 0.48 -2.27 -1.43", "S 3.81 -1.45 1.60", "S 3.75 -1.45 -1.72", "Mo 4.79 0.00 -0.07"]}, "run_times": ["relaxation with r²SCAN+rVV10 in our DFT code (3 atoms): 6 s on 8 vCPUs (AMD EPYC).", "starting structures, relaxed by the learned potential PET-MAD-S 1.6 (120 atoms): 82 s on 4 vCPUs (AMD EPYC).", "relaxation with r²SCAN+rVV10 in our DFT code (120 atoms): 46 s on 16 vCPUs (AMD EPYC).", "r²SCAN+rVV10 relaxations in our DFT code, with searches for lower electronic states, 7 runs (120 to 121 atoms): 256 to 971 s each on 16 vCPUs (AMD EPYC).", "a search for resting places and paths, by the learned potential PET-MAD-S 1.6 (121 atoms): 2,652 s on 8 vCPUs (AMD EPYC).", "r²SCAN+rVV10 climbing elastic band in our DFT code, with a search for lower electronic states at its top (121 atoms): 4,051 s on 16 vCPUs (AMD EPYC).", "single points in our DFT code, with searches for lower electronic states, by r²SCAN+rVV10, rev-vdW-DF2, RPBE, 5 runs (1 to 121 atoms): 29 to 7,605 s each on 16 vCPUs (AMD EPYC, Intel Xeon, Intel Xeon Platinum 8259CL).", "HSE06+rVV10 single point in our DFT code, started from r²SCAN+rVV10's, with searches for lower electronic states, 4 runs (1 to 121 atoms): 16 to 170 s each on one H200.", "single points in our DFT code, with searches for lower electronic states, by r²SCAN+rVV10 (120 atoms): 797 s on 16 vCPUs (AMD EPYC).", "r²SCAN+rVV10 relaxation of the solid metal in our DFT code (1 atoms): 9 s on 8 vCPUs (AMD EPYC)."]}